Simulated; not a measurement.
{"formula": "SrIn2O4", "space_group": "Pnma", "property": "point defect", "of": {"defect": "Sn on In's site", "site": ["In", "4c", 0.0812, 0.25, 0.8939]}, "method": {"name": "r²SCAN supercell at one k-point, searched from several starting structures in PBEsol, corrected for its size, and set against HSE06's band edges, with the energies of the states that are stable or nearly so from a larger supercell of 168 atoms", "program": "VASP 6.6.1, with our DFT code for the band edges and the permittivity, and pydefect 0.10.1 for the correction", "known_error": "Twenty donors' levels were 0.15 eV from measured ones on average, but the seven deeper than 0.1 eV were 0.4 off and the worst 1.4; formation energies were 0.5 eV off for Schottky and Frenkel pairs, nearly all in halides, and a like calculation of neutral oxygen vacancies was 0.8 eV off; those tests had no larger supercell."}, "notes": ["Only the nearest neighbours are listed, so longer bonds may be left out. An element's sites are numbered in the order in which the structure lists them. HSE06 often makes so wide a gap too narrow, by a few tenths of an eV or, in the widest, by over 2 eV, so levels may lie further from one edge or both than is given, and one just inside the true gap may be missed. The edges' error also passes into the formation energies of charged states, and of those with a shallow or localised carrier.", "The remaining notes are on the crystal's structure and ground state.", "The gap in r²SCAN is typically 20 to 30% too narrow, by our tests."], "caution": "Some of these results are doubtful; see the notes after them.", "values": {"host_band_gap_eV": 3.46, "stable_charges": [1, 0], "further_charges_may_be_stable": true, "transition_levels": [{"charges": "+1/0", "above_valence_band_eV": 3.44, "below_conduction_band_eV": 0.02, "kind": "shallow donor"}], "formation_energy_with_fermi_level_at_valence_band_top_eV": {"+1": -2.96, "0": 0.48}, "formation_energy_with_fermi_level_in_mid_gap_eV": -1.23, "growth_for_these_energies": {"favours_the_defect": "most", "chemical_potentials_from_elements_at_0_K_eV": {"Sn": 0.0, "In": -0.15}, "in_equilibrium_with": ["elemental Sn", "solid In₂O₃ from the Materials Project", "solid SrSnO₃ from the Materials Project"]}}, "structure": {"cell": {"a": 9.85, "b": 3.276, "c": 11.531}, "sites": [["Sr", "4c", 0.2442, 0.25, 0.1526], ["In", "4c", 0.0695, 0.25, 0.3887], ["In", "4c", 0.0812, 0.25, 0.8939], ["O", "4c", 0.0805, 0.25, 0.5745], ["O", "4c", 0.2933, 0.25, 0.8334], ["O", "4c", 0.3792, 0.25, 0.5211], ["O", "4c", 0.4773, 0.25, 0.2828]], "relaxed_in": "r²SCAN", "starting_structure": "a measured one from the Crystallography Open Database"}, "ground_state": {"method": "r²SCAN", "program": "our DFT code", "energy_above_hull_meV_per_atom": 0, "magnetic_order": "none"}, "notes_on_the_results": {"notes": ["Charges from +1 to −1 were calculated, in a supercell of 84 atoms whose images lie 9.8 Å apart. There, at one mean-value k-point, away from Γ, VASP relaxed 33 defect structures with PBEsol, and then, with r²SCAN, the best at each charge that the defect held. A relaxation stops, often at its first step in the second functional, once it is predicted to gain under 4 meV more in the first or 8 meV in the second, and that gain is counted. One that runs out of steps may have up to 50 meV left. The size correction (after Kumagai and Oba) uses a static permittivity of 12.5 to 14.5 by axis. Each of two sites of In had its own search through the charges. The numbers here are for the site In2, on which the defect costs least in r²SCAN, to within 0.05 eV, at a charge of +1.", "Aligned by the mean electrostatic potential, HSE06's valence-band top lies 0.72 eV below r²SCAN's, and its conduction-band bottom 0.15 eV above r²SCAN's, whose gap is 2.60 eV with the supercell's settings. Unless it is said below, a deep level stays put while those edges move, so its depth changes by that edge's shift.", "With r²SCAN, VASP also relaxed the states that are stable or nearly so in a larger supercell, of 168 atoms whose images lie 13.9 Å apart, and corrected them likewise. That changed their energies by 0.00 eV at +1. The results include those changes, while the structures and any other state's energy are the first cell's. Counting from the valence-band top, the first cell alone gave (+1/0) shallow, about 0.021 eV from the conduction-band bottom by a hydrogen-like model.", "The level (+1/0) is shallow: no deeper state of its electron was found by a search that began in PBEsol, and a hydrogen-like model with a calculated band mass of 0.27 free-electron masses binds it by roughly 0.021 eV.", "At a charge of +1, it has 6 O at 2.08 to 2.13 Å, where In had 6 O at 2.16 to 2.23 Å.", "At a charge of −1 the extra electrons spread widely from each of the search's usual starting structures that settled in PBEsol, whose conduction band lies too low. So four distorted starting structures were relaxed again at a k-point where that band lies 1.25 eV higher. None gave a settled structure with those electrons localised in the gap. A DX centre isn't ruled out.", "The levels on the other site are only for information, and are from r²SCAN's energies in the first supercell, counted from HSE06's valence-band top. On In1 it costs 0.21 eV more in mid-gap, and has (+1/0) shallow, about 0.021 eV from the conduction-band bottom by a hydrogen-like model.", "O₂ is taken as no richer than at 1000 K and 1 bar, and all else is at 0 K. With the Fermi level less than 2.96 eV above the valence-band top its energy is below zero, so it would form until it had pushed the Fermi level back."]}, "run_times": {"this_property": ["Our DFT code, r²SCAN single point (28 atoms, 24 k-points): 14 s on 4 vCPUs (Intel Xeon 6975P-C).", "Our DFT code, HSE06 single point with band energies (28 atoms, 24 k-points, bands at 7 k-points): 2.5 min on 16 vCPUs (AMD EPYC).", "Our DFT code, r²SCAN single point with band energies (28 atoms, 81 k-points, bands at 4 k-points): 41 s on 4 vCPUs (Intel Xeon Platinum 8259CL).", "Our DFT code, r²SCAN DFPT Γ-point phonons, permittivity and Born charges with their ground state (28 atoms, 48 k-points, further k-points of its own for the field's response): 22 min on 4 vCPUs (Intel Xeon Platinum 8259CL).", "pydefect, finite-size charge corrections, 37 runs: 2 to 8 s each on 4 vCPUs, summing to 2.4 min.", "Its runs, timed or not, include those on the perfect crystal, and any on an element, but not those behind its hull of competing phases."]}}